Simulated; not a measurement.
{"formula": "Rb3AuPb4", "space_group": "Pmmn", "property": "infrared spectrum", "method": {"name": "r²SCAN, from the harmonic vibrations at Γ and the Born charges", "program": "dft", "known_error": "In our tests of r²SCAN on 200 measured infrared and Raman lines of 41 crystals, half of the frequencies were within 1.6% and nine in ten within 7%, soft ones worst, but no intensity was compared with a measurement."}, "notes": ["By symmetry, the optical modes are 8Ag + 3B1g + 6B2g + 7B3g, seen in Raman spectra alone; 7B1u + 6B2u + 5B3u, seen in infrared spectra alone; and 3Au, seen in neither.", "The lines are at their harmonic, transverse frequencies. Stability away from Γ wasn't calculated. Intensities are areas, averaged over directions and for a mole of the formula as it's written. A relative one has the largest as 100, and is null where symmetry forbids the line. Brackets give the direction of the field that is absorbed. Only the main shares of the kinetic energy are given.", "The values leave out spin–orbit coupling.", "The remaining notes are on the crystal's structure and ground state.", "Without spin–orbit coupling, the gap in r²SCAN of a compound of Pb, Bi or Po can be far wider than the real one, as it is in PbTe and Bi₂Te₃."], "caution": "Some of these results are doubtful; see the notes after them.", "values": {"infrared_active_lines": 18, "strongest_line_cm-1": 71, "its_intensity_km_per_mol": 65.3, "total_intensity_km_per_mol": 246, "highest_polar_longitudinal_frequency_cm-1": 127, "lines": [{"frequency_cm-1": 16, "symmetry": "B2g", "relative_intensity": null, "raman_active": true, "kinetic_energy": "Pb 70%, Au 21%"}, {"frequency_cm-1": 18, "symmetry": "Ag", "relative_intensity": null, "raman_active": true, "kinetic_energy": "Pb 71%, Au 19%"}, {"frequency_cm-1": 23, "symmetry": "Au", "relative_intensity": null, "raman_active": false, "kinetic_energy": "Pb 95%"}, {"frequency_cm-1": 25, "symmetry": "B1g", "relative_intensity": null, "raman_active": true, "kinetic_energy": "Pb 100%"}, {"frequency_cm-1": 26, "symmetry": "B3g", "relative_intensity": null, "raman_active": true, "kinetic_energy": "Rb 60%, Pb 28%"}, {"frequency_cm-1": 31, "symmetry": "B2u (∥ b)", "relative_intensity": 25, "raman_active": false, "kinetic_energy": "Rb 90%"}, {"frequency_cm-1": 33, "symmetry": "B2g", "relative_intensity": null, "raman_active": true, "kinetic_energy": "Pb 56%, Au 40%"}, {"frequency_cm-1": 33, "symmetry": "B3u (∥ a)", "relative_intensity": 5, "raman_active": false, "kinetic_energy": "Pb 49%, Au 47%"}, {"frequency_cm-1": 33, "symmetry": "B3g", "relative_intensity": null, "raman_active": true, "kinetic_energy": "Pb 48%, Rb 42%"}, {"frequency_cm-1": 42, "symmetry": "B3g", "relative_intensity": null, "raman_active": true, "kinetic_energy": "Pb 59%, Au 34%"}, {"frequency_cm-1": 42, "symmetry": "Au", "relative_intensity": null, "raman_active": false, "kinetic_energy": "Rb 94%"}, {"frequency_cm-1": 43, "symmetry": "B3u (∥ a)", "relative_intensity": 12, "raman_active": false, "kinetic_energy": "Rb 82%, Pb 16%"}, {"frequency_cm-1": 43, "symmetry": "B2u (∥ b)", "relative_intensity": 4, "raman_active": false, "kinetic_energy": "Pb 64%, Au 24%"}, {"frequency_cm-1": 50, "symmetry": "B2u (∥ b)", "relative_intensity": 2, "raman_active": false, "kinetic_energy": "Rb 69%, Au 20%"}, {"frequency_cm-1": 53, "symmetry": "B3g", "relative_intensity": null, "raman_active": true, "kinetic_energy": "Rb 68%, Pb 27%"}, {"frequency_cm-1": 54, "symmetry": "Ag", "relative_intensity": null, "raman_active": true, "kinetic_energy": "Rb 96%"}, {"frequency_cm-1": 55, "symmetry": "B1g", "relative_intensity": null, "raman_active": true, "kinetic_energy": "Rb 83%, Pb 17%"}, {"frequency_cm-1": 56, "symmetry": "B2g", "relative_intensity": null, "raman_active": true, "kinetic_energy": "Rb 81%, Pb 18%"}, {"frequency_cm-1": 56, "symmetry": "B1u (∥ c)", "relative_intensity": 22, "raman_active": false, "kinetic_energy": "Rb 79%"}, {"frequency_cm-1": 59, "symmetry": "B1u (∥ c)", "relative_intensity": 10, "raman_active": false, "kinetic_energy": "Rb 86%"}, {"frequency_cm-1": 59, "symmetry": "B3u (∥ a)", "relative_intensity": 75, "raman_active": false, "kinetic_energy": "Rb 67%, Pb 31%"}, {"frequency_cm-1": 62, "symmetry": "Ag", "relative_intensity": null, "raman_active": true, "kinetic_energy": "Rb 68%, Pb 17%, Au 15%"}, {"frequency_cm-1": 63, "symmetry": "B2g", "relative_intensity": null, "raman_active": true, "kinetic_energy": "Rb 68%, Pb 23%"}, {"frequency_cm-1": 68, "symmetry": "B3g", "relative_intensity": null, "raman_active": true, "kinetic_energy": "Rb 59%, Pb 33%"}, {"frequency_cm-1": 69, "symmetry": "B3u (∥ a)", "relative_intensity": 15, "raman_active": false, "kinetic_energy": "Pb 39%, Au 34%, Rb 27%"}, {"frequency_cm-1": 69, "symmetry": "B2u (∥ b)", "relative_intensity": 25, "raman_active": false, "kinetic_energy": "Pb 43%, Rb 37%, Au 20%"}, {"frequency_cm-1": 69, "symmetry": "B2g", "relative_intensity": null, "raman_active": true, "kinetic_energy": "Rb 38%, Pb 33%, Au 29%"}, {"frequency_cm-1": 70, "symmetry": "Ag", "relative_intensity": null, "raman_active": true, "kinetic_energy": "Rb 79%, Pb 20%"}, {"frequency_cm-1": 71, "symmetry": "B1u (∥ c)", "relative_intensity": 100, "raman_active": false, "kinetic_energy": "Pb 68%, Au 20%"}, {"frequency_cm-1": 73, "symmetry": "Ag", "relative_intensity": null, "raman_active": true, "kinetic_energy": "Pb 51%, Rb 29%, Au 21%"}, {"frequency_cm-1": 80, "symmetry": "Au", "relative_intensity": null, "raman_active": false, "kinetic_energy": "Pb 99%"}, {"frequency_cm-1": 81, "symmetry": "B3g", "relative_intensity": null, "raman_active": true, "kinetic_energy": "Rb 57%, Au 32%"}, {"frequency_cm-1": 84, "symmetry": "B2u (∥ b)", "relative_intensity": 57, "raman_active": false, "kinetic_energy": "Rb 65%, Au 20%, Pb 16%"}, {"frequency_cm-1": 85, "symmetry": "B1g", "relative_intensity": null, "raman_active": true, "kinetic_energy": "Pb 83%, Rb 17%"}, {"frequency_cm-1": 85, "symmetry": "B1u (∥ c)", "relative_intensity": 2, "raman_active": false, "kinetic_energy": "Rb 96%"}, {"frequency_cm-1": 93, "symmetry": "B1u (∥ c)", "relative_intensity": 1, "raman_active": false, "kinetic_energy": "Pb 95%"}, {"frequency_cm-1": 96, "symmetry": "Ag", "relative_intensity": null, "raman_active": true, "kinetic_energy": "Pb 85%, Rb 15%"}, {"frequency_cm-1": 96, "symmetry": "B3u (∥ a)", "relative_intensity": 0, "raman_active": false, "kinetic_energy": "Pb 100%"}, {"frequency_cm-1": 97, "symmetry": "B2g", "relative_intensity": null, "raman_active": true, "kinetic_energy": "Pb 100%"}, {"frequency_cm-1": 100, "symmetry": "B2u (∥ b)", "relative_intensity": 1, "raman_active": false, "kinetic_energy": "Pb 92%"}, {"frequency_cm-1": 100, "symmetry": "B3g", "relative_intensity": null, "raman_active": true, "kinetic_energy": "Pb 93%"}, {"frequency_cm-1": 112, "symmetry": "B1u (∥ c)", "relative_intensity": 18, "raman_active": false, "kinetic_energy": "Pb 54%, Au 45%"}, {"frequency_cm-1": 113, "symmetry": "Ag", "relative_intensity": null, "raman_active": true, "kinetic_energy": "Pb 53%, Au 45%"}, {"frequency_cm-1": 126, "symmetry": "Ag", "relative_intensity": null, "raman_active": true, "kinetic_energy": "Pb 99%"}, {"frequency_cm-1": 127, "symmetry": "B1u (∥ c)", "relative_intensity": 1, "raman_active": false, "kinetic_energy": "Pb 98%"}]}, "structure": {"origin_choice": 2, "cell": {"a": 7.182, "b": 13.408, "c": 6.896}, "sites": [["Rb", "2a", 0.25, 0.25, 0.0528], ["Rb", "4e", 0.25, 0.0001, 0.6753], ["Au", "2b", 0.25, 0.75, 0.8159], ["Pb", "4e", 0.25, 0.6292, 0.1674], ["Pb", "4f", 0.5213, 0.25, 0.5351]], "relaxed_in": "r²SCAN", "starting_structure": "a calculated one from the Materials Project"}, "ground_state": {"method": "r²SCAN", "program": "dft", "energy_above_hull_meV_per_atom": 0, "magnetic_order": "none"}, "notes_on_the_results": {"notes": ["The Born charges, as means over directions and each element's atoms, are 1.18 for Rb, 0.04 for Au and −0.89 for Pb. A line's dipole needn't follow from the mean Born charges, since their principal values run from 0.77 to 1.85 for Rb, from −1.06 to 1.87 for Au and from −1.53 to −0.44 for Pb.", "The lowest vibration at Γ, at 16 cm⁻¹, is too near zero to tell whether the crystal would distort.", "The remaining notes are on the crystal's structure and ground state.", "The crystal's relaxation moved far from the starting structure."]}, "run_times": {"this_property": ["r²SCAN DFPT Γ-point phonons, permittivity and Born charges with their ground state (16 atoms, 64 k-points, 216-point k-mesh for the density and further k-points of its own for the field's response): 16 min on 16 vCPUs (Intel Xeon)."]}}